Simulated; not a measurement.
{"what": "the Si 2p and O 1s XPS lines at a defect", "defect": "a dangling bond on Si, backed by two Si and one O", "place": "0.4 Å into the Si from interface 1, the upper (001) face of Si under SiO₂", "stack": "HfO₂/nitrided SiO₂ on Si(001)", "series": ["XPS lines: the dangling bonds of one stack, in a stack of HfO₂/nitrided SiO₂ on Si(001)"], "model": "The clean cell has 291 atoms and is 10.9 × 10.9 Å in the plane. It repeats 16 Å of Si, 6 Å of amorphous SiO₂, 11 Å of amorphous HfO₂ and 6 Å of amorphous SiO₂, with no vacuum. The cell is a periodic stack of 16 Å of Si(001), at its own r²SCAN lattice in the plane, and 11 Å of amorphous HfO₂, of about 9.5 g/cm³, with 6 Å of amorphous SiO₂ between them on each side. Each SiO₂ layer was melted with four N atoms (3.4×10¹⁴ cm⁻²) among its 14 Si, and all ended within about 2 Å of the HfO₂, bonded to both Si and Hf. The band edges are taken as the pure oxides'. The channel's two faces have 24 Si–O and 4 Si–H bonds, and 2 Si–Si between their own atoms. The film has just enough oxygen to close every shell. The learned potentials NEP89 and PET-MAD melted the film and cooled it over about 160 ps, with restraints that kept the faces' chosen bonds, the layers and a small dipole, and kept it from crystallising. It was chosen from several such quenches for a clean gap and a weak field in the channel, in r²SCAN. r²SCAN made and undid 72 defects in it, to let it settle, and relaxed its atoms and its period. A real interface has many local structures, and this is only one model.", "method": "XPS binding energies by ΔSCF in VASP 6.6.1, with plane waves to 420 eV and PAW potentials, in the screened hybrid HSE06, the meta-GGA r²SCAN and the GGA PBEsol, each self-consistent. A binding energy is the total energy with one core electron taken from one atom, less the ground state's, with the atoms held. The valence electrons relax about the hole. The hole is spherical and has no spin, and the other core electrons are frozen, so there are no multiplets, spin–orbit splittings, satellites or widths. The structures were relaxed beforehand in our DFT code's HSE06. The runs have the one k-point (¼, ¼, ¼). The electron leaves the cell, and the hole's periodic images are removed by this study's own solution of Komsa and Pasquarello's model, with the layers' calculated optical permittivities. That leaves a lone hole at its nearest interface, with the thick layer on each side going on for ever, and with any layer of under 8.5 Å between them as it is. No layer has free carriers. The defect has the lowest form that a search found near its site, from starts that were built by rule or proposed by learned potentials. It's named as it was built, and its bonds show what it became. Only a few of the added and near atoms have a hole. Most near ones were picked for a bond to an added atom or for the largest change of their potential in our DFT code, so they aren't typical. Each charge has the spin that a search for lower electronic states found in our DFT code, and keeps it with the hole. Of the charges that stayed at the defect, those given are up to three that HSE06 has lowest as the Fermi level crosses the gap of Si, with the one at its top, and the neutral one of a bare O vacancy. None under −4 was tried, and those over +4 only for some impurities and added protons. The defect's own images are removed by that model too, with static permittivities, and its cell is lined up with the clean stack at the far atoms. The PAW files are H, Hf_sv_GW, N, O and Si_GW. VASP's warning from BRMIX comes once, as a charged cell's run starts from neutral atoms' densities, and is harmless there. Where mixing didn't settle, a run went on by direct minimisation, and any error from FEXCP is that first try's.", "known_errors": "Against measurements, this study's HSE06 values (r²SCAN's at metals) were off on average by 0.32 eV (28.4%) in 55 shifts of atoms at interfaces or defects (with the right sign in 50 of the 51 of 0.3 eV or more), 0.33 eV (12.1%) in 16 shifts between layers (with the right sign in 16 of the 16 of 0.3 eV or more) and 0.42 eV (42% of a typical shift of 1 eV) in 38 lines counted from another element's or from a metal's Fermi level. Our marks are 25% with nine right signs in ten for each of the first two groups, and 0.5 eV for the third. By those, the first misses. Without GeO₂'s values, whose miss led us to change Ge's PAW file, the first group was 0.29 eV (26.6%) off, and the first misses. 49 more measured values have no calculated one. A measured peak's assignment to a bonding is itself often inferred, and some were measured on another shell, as Ga's and Ge's 3d. Of the shifts in the first two groups, Si's 36 were 0.20 eV (10.8%) off; O's 12 were 0.50 eV (32.1%) off. As a test of the frozen core, HSE06's shifts between gas molecules were set against all-electron ΔSCF in PySCF: Si 2p was, on average over 5 shifts, 0.26 eV (12%) too large; O 1s was, on average over 15 shifts, 0.02 eV (1%) off. In r²SCAN, a cell of twice the area moved six shifts in three clean stacks by up to 0.04 eV (4% of a shift of 1 eV), and a 4 × 4 mesh of k-points by up to 0.01. A shift between two layers includes this model's interface dipole. Its error can only be judged from the band offsets, which have the functional's own error too. Over this study's defects the size checks average 0.02, 0.03 and 0.07 eV at charges 0, ±1 and ±2 (about 9, 3 and 6% of the initial-state changes), though far-reaching forms have none. At ±3 and ±4, where few have one, the correction for the defect's images averages 0.4 eV (25%). No higher charge has one, so those are the least sure. ", "notes": ["An unpaired electron splits the lines of the atoms that it lies on, and the values are of the mean.", "A hole and its periodic images can pull an empty level under the filled ones, and the lowest state then has electrons in that level, which sudden photoemission need not put there. Where that happened or was likely, or the run didn't settle, the value is instead that of the state which direct minimisation reaches from the ground state's orbitals, with no empty bands, of which VASP warns. That is so in PBEsol for O140 in the clean stack, O263 in the clean stack and O231 in the clean stack.", "No value is given where it wasn't run, as r²SCAN's hole had drawn electrons into an empty level. That is so in HSE06 for Si90 in charge +1 and Si90 in charge 0.", "No value is given where the hole pulls an empty level under the filled ones, and draws electrons into it, which sudden photoemission need not do. That is so in r²SCAN and PBEsol for Si90 in charge +1, O97 in charge +1 and Si90 in charge 0."], "conventions": "A shift is positive where the binding energy is higher, and counts from a layer's mean line in the clean stack: Si 2p from that of the Si and O 1s from that of the amorphous SiO₂ between interfaces 1 and 2. A mean line is that of the layer's regular inner atoms, with their mean initial state and the mean screening of up to three of them. A shift's initial-state part is that of the core's Kohn–Sham level in the ground state, and its final-state part is the rest, which comes from how the hole is screened. Each binding energy is calculated as a difference from the same line in a gas, and put on an absolute scale by the measured Si 2p at 107.3 eV in SiH₄ (as given in Ozaki, arXiv:1607.05544, 2016) and O 1s at 539.9 eV in H₂O (as given in Huang, J. Chem. Theory Comput., 20, 7990, 2024). A shift uses no measured value. The valence edge of Si is its bulk's, at the layer's middle in the clean stack, in each functional's own bands, and a crystal's includes spin–orbit coupling. Its distance from this cell's last filled level is our DFT code's, with r²SCAN's for PBEsol. A measurement from the Fermi level is higher by that level's height over the edge. An IAO charge is an atom's charge in our DFT code's intrinsic atomic orbitals, in HSE06, without the hole. Atoms keep their numbers in the clean stack. A depth counts from the plane that divides two layers, which an interface's own atoms can lie on either side of. Interface 1 is the upper (001) face of Si under SiO₂. Interface 2 is the first interface of SiO₂ with HfO₂. Interface 3 is the second interface of SiO₂ with HfO₂. Interface 4 is the lower (001) face of Si under SiO₂. Added atoms follow the last. A change is an atom's binding energy with the defect, less its own in the clean stack. Places in Å count from the defect's centre, with z across the layers. In the model of the images the defect is three Gaussian charges of either sign, at that centre and 4 Å above and below it, which add up to its own and are fitted to the far atoms' levels. A size check is what a cell of twice the area, relaxed again, would add to a line's initial-state part, going by the potential at that atom in our DFT code's HSE06. The values don't include it.", "mean_lines_of_the_clean_stack": [{"line": "Si 2p", "layer": "Si", "inner_atoms": 61, "of_which_a_hole_counts_in_the_mean": 1, "shift_eV": "the zero", "Si 2p binding energy from the valence edge of Si, eV": {"HSE06": 99.12, "r²SCAN": 99.26, "PBEsol": 99.57}, "standard_deviation_of_their_initial_state_shifts_in_PBEsol_eV": 0.08, "slope_of_the_layer's_initial_state_shifts_along_z_in_PBEsol_eV_per_nm": -0.06, "part of the line that is screening by the other layers, in the continuum model, eV": 0.03}, {"line": "Si 2p", "layer": "amorphous SiO₂ between interfaces 1 and 2", "inner_atoms": 7, "of_which_a_hole_counts_in_the_mean": 3, "shift_eV": {"HSE06": 3.66, "r²SCAN": 3.75, "PBEsol": 3.36}, "Si 2p binding energy from the valence edge of Si, eV": {"HSE06": 102.78, "r²SCAN": 103.01, "PBEsol": 102.93}, "standard_deviation_of_their_initial_state_shifts_in_PBEsol_eV": 0.27, "slope_of_the_layer's_initial_state_shifts_along_z_in_PBEsol_eV_per_nm": -0.08, "part of the line that is screening by the other layers, in the continuum model, eV": -0.56}, {"line": "O 1s", "layer": "amorphous SiO₂ between interfaces 1 and 2", "inner_atoms": 15, "of_which_a_hole_counts_in_the_mean": 3, "shift_eV": "the zero", "O 1s binding energy from the valence edge of Si, eV": {"HSE06": 531.75, "r²SCAN": 532.05, "PBEsol": 532.21}, "standard_deviation_of_their_initial_state_shifts_in_PBEsol_eV": 0.22, "slope_of_the_layer's_initial_state_shifts_along_z_in_PBEsol_eV_per_nm": -0.08, "part of the line that is screening by the other layers, in the continuum model, eV": -0.54}, {"line": "O 1s", "layer": "amorphous HfO₂", "inner_atoms": 31, "of_which_a_hole_counts_in_the_mean": 3, "shift_eV": {"HSE06": -1.16, "r²SCAN": -1.21, "PBEsol": -1.13}, "O 1s binding energy from the valence edge of Si, eV": {"HSE06": 530.59, "r²SCAN": 530.84, "PBEsol": 531.08}, "standard_deviation_of_their_initial_state_shifts_in_PBEsol_eV": 0.3, "slope_of_the_layer's_initial_state_shifts_along_z_in_PBEsol_eV_per_nm": 0.18, "part of the line that is screening by the other layers, in the continuum model, eV": 0.01}, {"line": "Si 2p", "layer": "amorphous SiO₂ between interfaces 3 and 4", "inner_atoms": 9, "of_which_a_hole_counts_in_the_mean": 3, "shift_eV": {"HSE06": 3.77, "r²SCAN": 3.86, "PBEsol": 3.47}, "Si 2p binding energy from the valence edge of Si, eV": {"HSE06": 102.89, "r²SCAN": 103.12, "PBEsol": 103.05}, "standard_deviation_of_their_initial_state_shifts_in_PBEsol_eV": 0.35, "slope_of_the_layer's_initial_state_shifts_along_z_in_PBEsol_eV_per_nm": 0.25, "part of the line that is screening by the other layers, in the continuum model, eV": -0.54}, {"line": "O 1s", "layer": "amorphous SiO₂ between interfaces 3 and 4", "inner_atoms": 15, "of_which_a_hole_counts_in_the_mean": 3, "shift_eV": {"HSE06": 0.31, "r²SCAN": 0.31, "PBEsol": 0.29}, "O 1s binding energy from the valence edge of Si, eV": {"HSE06": 532.06, "r²SCAN": 532.36, "PBEsol": 532.5}, "standard_deviation_of_their_initial_state_shifts_in_PBEsol_eV": 0.26, "slope_of_the_layer's_initial_state_shifts_along_z_in_PBEsol_eV_per_nm": 0.25, "part of the line that is screening by the other layers, in the continuum model, eV": -0.55}], "the_same_atoms_in_the_clean_stack": [{"atom": "Si90", "place": "0.4 Å into the Si from interface 1", "bonds_angstrom": {"H101": 1.479, "O97": 1.657, "Si81": 2.352, "Si82": 2.357}, "iao_charge": 0.7, "Si 2p shift, eV": {"HSE06": 1.06, "r²SCAN": 1.11, "PBEsol": 0.96}, "parts_of_PBEsol's_shift_eV": {"initial_state": 0.36, "final_state": 0.6}}, {"atom": "O97", "place": "0.1 Å into the amorphous SiO₂ from interface 1", "bonds_angstrom": {"Si89": 1.642, "Si90": 1.657}, "bond_angles_degrees": [142], "iao_charge": -0.89, "O 1s shift, eV": {"HSE06": -0.86, "r²SCAN": -0.83, "PBEsol": -0.82}, "parts_of_PBEsol's_shift_eV": {"initial_state": 0.08, "final_state": -0.9}}], "with_the_defect": [{"charge": "+1", "net_spin_moment_mu_B": 0, "Fermi levels at which our DFT code's HSE06 has it lowest of the charges that stayed at the defect, in eV over the valence edge of Si where that layer comes nearest, in a gap of 1.13 eV": [0.0, 0.29], "place": "0.9 Å into the Si from interface 1", "atoms_with_a_hole": [{"atom": "Si90", "which": "0.0 Å from the defect's centre", "place": "0.9 Å into the Si from interface 1", "bonds_angstrom": {"O97": 1.614, "Si81": 2.286, "Si82": 2.309}, "bond_angles_degrees": [118, 118, 119], "iao_charge": 0.85, "size_check_eV": -0.02}, {"atom": "O97", "which": "1.6 Å from the defect's centre", "place": "at interface 1", "bonds_angstrom": {"Si90": 1.614, "Si89": 1.687}, "bond_angles_degrees": [133], "iao_charge": -0.85, "O 1s shift, eV": {"HSE06": -0.07}, "change_eV": {"HSE06": 0.79}, "size_check_eV": -0.02}], "near_atoms_angstrom": {"Si90": [0.0, 0.0, 0.0], "O97": [-0.96, -1.0, 0.82], "Si81": [-0.9, 1.96, -0.76], "Si82": [1.82, -0.91, -1.1], "Si89": [-2.07, -2.18, 0.35], "Si73": [-2.18, 0.45, -2.23], "Si74": [0.47, -2.29, -2.45], "Si83": [-0.79, -3.62, -0.97], "Si86": [-3.6, -0.96, -0.95], "Si93": [2.98, -2.48, 0.12], "Si76": [0.65, 3.23, -2.05], "Si65": [-0.87, -0.87, -3.7], "Si91": [-2.58, 2.88, 0.69], "Si77": [3.26, 0.6, -2.21], "O98": [-3.59, 1.63, 0.72], "O99": [1.92, -3.51, 0.8], "O209": [-0.81, 1.41, 3.9]}, "PBEsol's initial-state changes of the near atoms' lines, with no hole, eV": {"Si90 2p": 1.46, "O97 1s": 1.02, "Si81 2p": 0.72, "Si82 2p": 0.7, "Si89 2p": 0.54, "Si73 2p": 0.57, "Si74 2p": 0.47, "Si83 2p": 0.36, "Si86 2p": 0.37, "Si93 2p": 0.47, "Si76 2p": 0.36, "Si65 2p": 0.35, "Si91 2p": 0.4, "Si77 2p": 0.34, "O98 1s": 0.37, "O99 1s": 0.41, "O209 1s": 0.09}}, {"charge": "0", "net_spin_moment_mu_B": 1, "hirshfeld_spins_in_dft's_HSE06": {"Si90": 0.58}, "Fermi levels at which our DFT code's HSE06 has it lowest of the charges that stayed at the defect, in eV over the valence edge of Si where that layer comes nearest, in a gap of 1.13 eV": [0.29, 1.11], "place": "0.4 Å into the Si from interface 1", "atoms_with_a_hole": [{"atom": "Si90", "which": "0.0 Å from the defect's centre", "place": "0.4 Å into the Si from interface 1", "bonds_angstrom": {"O97": 1.66, "Si81": 2.35, "Si82": 2.356}, "bond_angles_degrees": [107, 110, 112], "iao_charge": 0.55, "size_check_eV": 0.0}, {"atom": "O97", "which": "1.7 Å from the defect's centre", "place": "0.1 Å into the amorphous SiO₂ from interface 1", "bonds_angstrom": {"Si89": 1.648, "Si90": 1.66}, "bond_angles_degrees": [142], "iao_charge": -0.87, "O 1s shift, eV": {"HSE06": -0.93, "r²SCAN": -0.91, "PBEsol": -0.9}, "parts_of_PBEsol's_shift_eV": {"initial_state": 0.19, "final_state": -1.09}, "change_eV": {"HSE06": -0.07, "r²SCAN": -0.07, "PBEsol": -0.08}, "parts_of_PBEsol's_change_eV": {"initial_state": 0.1, "final_state": -0.18}, "size_check_eV": 0.0}], "near_atoms_angstrom": {"Si90": [0.0, 0.0, 0.0], "O97": [-1.14, -1.1, 0.5], "Si81": [-1.05, 1.74, -1.18], "Si82": [1.57, -0.96, -1.46], "Si89": [-2.21, -2.22, -0.07], "Si73": [-2.38, 0.4, -2.68], "Si74": [0.3, -2.34, -2.86], "Si93": [2.79, -2.57, -0.34], "O209": [-1.0, 1.32, 3.49], "Si91": [-2.71, 2.76, 0.21], "Si76": [0.43, 3.11, -2.46], "O99": [1.74, -3.61, 0.35], "Si77": [3.05, 0.48, -2.61], "Si83": [-0.97, -3.69, -1.41], "O104": [3.56, -1.83, 0.85], "O98": [-3.79, 1.57, 0.32], "Si86": [-3.76, -1.04, -1.39]}, "PBEsol's initial-state changes of the near atoms' lines, with no hole, eV": {"Si90 2p": 0.18, "O97 1s": 0.1, "Si81 2p": 0.07, "Si82 2p": 0.07, "Si89 2p": 0.03, "Si73 2p": 0.02, "Si74 2p": 0.02, "Si93 2p": 0.0, "O209 1s": 0.0, "Si91 2p": -0.01, "Si76 2p": 0.0, "O99 1s": 0.0, "Si77 2p": 0.0, "Si83 2p": 0.01, "O104 1s": -0.01, "O98 1s": 0.0, "Si86 2p": 0.01}}, {"charge": "−1", "net_spin_moment_mu_B": 0, "Fermi levels at which our DFT code's HSE06 has it lowest of the charges that stayed at the defect, in eV over the valence edge of Si where that layer comes nearest, in a gap of 1.13 eV": [1.11, 1.13], "place": "at interface 1", "atoms_with_a_hole": [{"atom": "Si90", "which": "0.0 Å from the defect's centre", "place": "at interface 1", "bonds_angstrom": {"O97": 1.717, "Si81": 2.435, "Si82": 2.439}, "bond_angles_degrees": [93, 100, 103], "iao_charge": 0.24, "Si 2p shift, eV": {"HSE06": -0.58, "r²SCAN": -0.52, "PBEsol": -0.46}, "parts_of_PBEsol's_shift_eV": {"initial_state": -0.72, "final_state": 0.26}, "change_eV": {"HSE06": -1.65, "r²SCAN": -1.64, "PBEsol": -1.42}, "parts_of_PBEsol's_change_eV": {"initial_state": -1.08, "final_state": -0.34}, "size_check_eV": 0.03}, {"atom": "O97", "which": "1.7 Å from the defect's centre", "place": "0.2 Å into the amorphous SiO₂ from interface 1", "bonds_angstrom": {"Si89": 1.618, "Si90": 1.717}, "bond_angles_degrees": [151], "iao_charge": -0.89, "O 1s shift, eV": {"HSE06": -1.99, "r²SCAN": -1.92, "PBEsol": -1.8}, "parts_of_PBEsol's_shift_eV": {"initial_state": -0.7, "final_state": -1.1}, "change_eV": {"HSE06": -1.12, "r²SCAN": -1.08, "PBEsol": -0.98}, "parts_of_PBEsol's_change_eV": {"initial_state": -0.78, "final_state": -0.2}, "size_check_eV": 0.03}], "near_atoms_angstrom": {"Si90": [0.0, 0.0, 0.0], "O97": [-1.25, -1.16, 0.18], "Si81": [-1.07, 1.58, -1.52], "Si82": [1.39, -0.94, -1.77], "Si89": [-2.28, -2.24, -0.45], "O209": [-1.12, 1.28, 3.15], "Si93": [2.65, -2.58, -0.76], "O132": [1.7, 1.09, 3.23], "Si91": [-2.76, 2.67, -0.22], "Si73": [-2.44, 0.37, -3.06], "O104": [3.47, -1.93, 0.46], "Si74": [0.24, -2.36, -3.22], "O99": [1.64, -3.67, -0.06], "O195": [-0.2, 3.37, 2.21], "Si76": [0.3, 3.03, -2.84], "O102": [-2.57, 2.98, 1.41], "O98": [-3.9, 1.53, -0.06]}, "PBEsol's initial-state changes of the near atoms' lines, with no hole, eV": {"Si90 2p": -1.08, "O97 1s": -0.78, "Si81 2p": -0.55, "Si82 2p": -0.53, "Si89 2p": -0.49, "O209 1s": -0.13, "Si93 2p": -0.4, "O132 1s": -0.12, "Si91 2p": -0.38, "Si73 2p": -0.39, "O104 1s": -0.34, "Si74 2p": -0.37, "O99 1s": -0.36, "O195 1s": -0.08, "Si76 2p": -0.36, "O102 1s": -0.25, "O98 1s": -0.34}}], "agreement_of_the_functionals_on_the_changes": {"margin": 0.1, "all methods": {"on_each_atom's_sign": {"agree": 2, "disagree": 0, "too_close_to_tell": 1}, "on_each_pair's_order": {"agree": 3, "disagree": 0}}, "r²SCAN against HSE06": {"on_each_atom's_sign": {"agree": 2, "disagree": 0, "too_close_to_tell": 1}, "on_each_pair's_order": {"agree": 3, "disagree": 0}, "mean_difference": 0.0167, "mean_absolute_difference_as_percent_of_the_mean_size": 1.8, "mean_absolute_difference_in_changes_between_atoms_as_percent_of_their_mean_size": 2.5}, "PBEsol against HSE06": {"on_each_atom's_sign": {"agree": 2, "disagree": 0, "too_close_to_tell": 1}, "on_each_pair's_order": {"agree": 3, "disagree": 0}, "mean_difference": 0.12, "mean_absolute_difference_as_percent_of_the_mean_size": 13.4, "mean_absolute_difference_in_changes_between_atoms_as_percent_of_their_mean_size": 15.2}}, "median minutes for one hole on 32 CPUs, with each functional starting from the last one's orbitals": {"PBEsol": 8.6, "r²SCAN": 11.5, "HSE06": 56.4}, "run_times": ["single points of the ground state in VASP, in PBEsol, then r²SCAN, then HSE06, 4 runs (290 to 291 atoms): 3,354 to 9,903 s each on 32 vCPUs (AMD EPYC, Intel Xeon).", "single points with a core hole in VASP, in PBEsol, then r²SCAN, then HSE06, 22 runs (290 to 291 atoms): 2,937 to 7,104 s each on 32 vCPUs (AMD EPYC, Intel Xeon).", "single points with a core hole and no empty bands in VASP, from PBEsol's ground state, in PBEsol, 3 runs (291 atoms): 565 to 621 s each on 32 vCPUs (Intel Xeon).", "single points with a core hole in VASP, in PBEsol, then r²SCAN, 2 runs (290 atoms): 2,699 to 2,905 s each on 32 vCPUs (AMD EPYC, Intel Xeon).", "single points with a core hole and no empty bands in VASP, from PBEsol's ground state, in PBEsol, then r²SCAN (290 atoms): 2,016 s on 32 vCPUs (AMD EPYC)."]}